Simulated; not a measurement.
{"formula": "NbRu3Ga2", "space_group": "P4/mmm", "property": "electric field gradients and quadrupole couplings", "method": {"name": "r²SCAN", "program": "dft", "known_error": "In our tests on 74 crystals, 83 quadrupole couplings of various elements lay typically 10% from the measured ones, and within 25% four times in five, though small ones can be far off."}, "notes": ["The gradients are for atoms at rest. Vzz is the tensor's principal value of largest size. A coupling is the size of eQVzz/h, for the isotope's tabulated quadrupole moment Q (Stone, IAEA, INDC(NDS)-0833, 2021). A site's number counts its element's sites in the structure's order."], "caution": "Some of these results are doubtful; see the notes after them.", "structure": {"cell": {"a": 3.097, "c": 8.954}, "sites": [["Nb", "1a", 0, 0, 0], ["Ru", "1d", 0.5, 0.5, 0.5], ["Ru", "2h", 0.5, 0.5, 0.1706], ["Ga", "2g", 0, 0, 0.3419]], "relaxed_in": "r²SCAN", "starting_structure": "a calculated one from the Alexandria database"}, "values": {"sites": {"Nb": {"Vzz_1e21_V_per_m2": 4.4, "asymmetry": 0.0, "isotope": "93Nb", "quadrupole_coupling_size_MHz": 34.1, "highest_NQR_line_MHz": 5.68}, "Ru1": {"Vzz_1e21_V_per_m2": -3.35, "asymmetry": 0.0, "isotope": "101Ru", "quadrupole_coupling_size_MHz": 37.3, "highest_NQR_line_MHz": 11.2}, "Ru2": {"Vzz_1e21_V_per_m2": -6.46, "asymmetry": 0.0, "isotope": "101Ru", "quadrupole_coupling_size_MHz": 71.9, "highest_NQR_line_MHz": 21.6}, "Ga": {"Vzz_1e21_V_per_m2": -1.14, "asymmetry": 0.0, "Vzz_axis": "along c (towards a neighbouring Ga)", "isotope": "69Ga", "quadrupole_coupling_size_MHz": 4.7, "highest_NQR_line_MHz": 2.35}}}, "ground_state": {"method": "r²SCAN", "program": "dft", "energy_above_hull_meV_per_atom": 78, "magnetic_order": "none"}, "notes_on_the_results": {"notes": ["By Löwdin's projections, Ga's p orbital along the axis of Vzz holds 0.78 electrons, and the two across it 0.72 each on average. These counts move charge from anions to cations, so they compare only between sites with like neighbours, and to about 0.03 electron. In our tests an imbalance of under 0.2 electron followed the gradient poorly.", "At Nb, Ru1 and Ru2, a coarser mesh of k-points may change the gradient by up to a quarter, or by 0.04 × 10²¹ V/m² where it is small."]}, "run_times": {"this_property": ["r²SCAN single point with electric field gradients (6 atoms, 4,732 k-points): 11 s on 16 vCPUs (AMD EPYC).", "r²SCAN single point with electric field gradients (6 atoms, 2,250 k-points): 24 s on 4 vCPUs (AMD EPYC).", "r²SCAN single point (6 atoms, 968 k-points): 13 s on 4 vCPUs (AMD EPYC).", "Together these used 5.4 vCPU-minutes."]}}